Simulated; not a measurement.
{"fragment": "ZrBr4", "formula": "ZrBr4", "face": "D0₂₃-ZrAl₃(110)", "about": "Part of a network of reactions for the thermal atomic layer deposition of ZrAl3 on itself. The slab was cut from the crystal at rev-vdW-DF2's lattice (a = 4.007, c = 17.296 Å), and is 8.6 Å thick, with its lowest 57% of atoms held and Al outermost. In rev-vdW-DF2 it had the lowest surface energy of 26 endings of 5 low-index faces that aren't polar, each in its smallest cell, at chemical potentials midway between those of the film's equilibria with its two neighbouring solids. In rev-vdW-DF2's tests of this slab with Cl, CO and an adatom, a finer k-mesh than the energies' moved an energy of adsorption by up to 0.03 eV (1.9%), a wider cell (where the site was the same) by 0.01 eV (0.7%), and more held layers by 0.05 eV (3.6%), where the percentages are of those energies' mean size. The film is taken to be this form of the crystal, though it may grow in another, or be amorphous.", "method": "Plane-wave PAW DFT. rev-vdW-DF2 made the structures and vibrations, from starts that learned potentials proposed, and r²SCAN+rVV10, optB88-vdW and RPBE are single points on those structures. optB88-vdW is close kin to rev-vdW-DF2, so their agreement shows little, and RPBE has no dispersion, so it binds large fragments too weakly. A star marks what is adsorbed. Each fragment is alone in its cell on a clean face, where a film that grows is crowded and rough. Energies are electronic, with no zero-point energy unless they say so. The slab is Al66Zr18, with its lowest 48 atoms held, in a cell of 1.47 nm² by 25 Å, with a dipole correction. Its k-mesh is 2×2 shifted for structures and 3×3 shifted for energies, which are extrapolated from a Gaussian smearing of 0.2 eV. Each energy had a search for lower electronic states. rev-vdW-DF2's also tested for a magnet, and the other methods have spin only where it found one. Free molecules and solids were relaxed in rev-vdW-DF2 too, in cells and meshes of their own, and each method has one cutoff for them and the slab. Atoms count as bonded within 1.22 times the sum of their covalent radii plus 0.1 Å, and hollows of different stacking aren't told apart. Wavenumbers are with the slab held still, so by the reduced mass the stretch of a bond to one of its atoms is too low, by up to about half where that atom is much the lighter.", "search": "The learned potential PET-MAD relaxed 112 starts, which were made by bringing the free molecule down onto the face, and as that could put its centre on the slab, 72 more that were docked. It then tried 96 changes to the lowest. Another learned potential relaxed 144 more starts. DFT relaxed 2 of the proposed structures.", "known_errors": ["Against 9 binding energies of H, O and small molecules on Ru, Rh and Ir, derived from measurements, the mean absolute error was 0.33 eV (29% of the mean size) in rev-vdW-DF2, 0.49 (43%) in r²SCAN+rVV10, 0.33 (29%) in optB88-vdW and 0.29 (25%) in RPBE. In rev-vdW-DF2, all of them were too strong. RPBE's error is mostly that of NH₃ and two alkanes, which it binds too weakly or not at all. In rev-vdW-DF2, 7 differences between them of over 0.2 eV (0.61 on average) were 25% off, and 100% had the right sign. So rev-vdW-DF2 missed our pass mark (0.2 eV and 25%, with differences under 50% off and 85% right in sign). Trends between faces are barely tested. No measured case had a halogen, a precursor or a large ligand, or was on Mo or a compound.", "In all 26 whole reactions that were checked against tabulated enthalpies (of metal halides, carbonyls and RuO₄), all four methods put the way from the gaseous precursor to the film too far uphill, by a mean 1.6 to 1.9 eV a molecule (47% to 57% of the mean size). Their spread doesn't show this error, and how it's shared among the steps is unknown.", "A random 75 early fragments were searched again, about three times as hard and from another seed. In rev-vdW-DF2 that found a state over 0.1 eV lower (3% of a mean formation energy) in 6 of them, by at most 0.8 eV. The larger ones among them had had about 50 to 65 starts on PET-MAD, where later ones have 112."], "adsorption_energy_eV": {"reaction": "ZrBr4(g) → ZrBr4*", "rev-vdW-DF2": -2.52, "r²SCAN+rVV10": -2.67, "optB88-vdW": -2.5, "RPBE": -1.15, "range": "1.52 eV, 69% of their mean size (0.17 eV without RPBE)", "signs": "agree"}, "formation_energy_eV": {"reaction": "Zr(solid) + 4 HBr(g) → ZrBr4* + 2 H2(g)", "rev-vdW-DF2": -8.07, "r²SCAN+rVV10": -8.59, "optB88-vdW": -8.33, "RPBE": -6.68, "range": "1.91 eV, 24% of their mean size (0.52 eV without RPBE)", "signs": "agree"}, "desorption": {"about": "Whole, by detailed balance with an ideal gas, assuming that every collision sticks with no barrier, on 15 sites a nm². It may react sooner. The adsorbate's atoms vibrate harmonically on a rigid slab, with imaginary modes and those under 50 cm⁻¹ raised to that, which understates the entropy of what is loosely bound.", "°C": [200, 300, 400], "rev-vdW-DF2_zero_point_change_on_adsorbing_eV": 0.01, "free_energy_of_adsorption_at_10_Pa_eV": {"rev-vdW-DF2": [-1.12, -0.85, -0.57], "r²SCAN+rVV10": [-1.28, -1.0, -0.73], "optB88-vdW": [-1.11, -0.83, -0.56], "RPBE": [0.25, 0.53, 0.8]}, "log10_rate_constant_per_s": {"rev-vdW-DF2": [-8.4, -3.9, -0.8], "r²SCAN+rVV10": [-10.0, -5.2, -1.9], "optB88-vdW": [-8.2, -3.7, -0.6], "RPBE": [6.3, 8.2, 9.5], "range": [16.3, 13.4, 11.4], "range_without_RPBE": [1.8, 1.5, 1.3]}}, "in_rev-vdW-DF2": {"bonded": "Zr to 4 Al and 1 Zr; Br to 1 Al (×4)", "bonds_to_the_slab_Å": {"Zr1–Zr(s)": [3.06], "Zr1–Al(s)": [3.16, 3.16, 3.16, 3.16], "Br2–Al(s)": [2.61], "Br3–Al(s)": [2.61], "Br4–Al(s)": [2.56], "Br5–Al(s)": [2.56]}, "own_bonds_Å": {"Zr1–Br2": 2.67, "Zr1–Br3": 2.67, "Zr1–Br4": 2.7, "Zr1–Br5": 2.7}, "bader_charge_e": -1.35, "bader_charges_e": {"Zr1": 1.43, "Br2": -0.69, "Br3": -0.69, "Br4": -0.7, "Br5": -0.7}, "work_function_eV": {"clean": 4.21, "with_it": 4.36}, "d_band_centre_of_the_bonded_atoms_when_clean_eV": 1.24, "largest_move_of_a_slab_atom_Å": 0.13, "wavenumbers_cm-1": "29 38 45 79 80 87 93 97 103 106 128 148 192 214 217", "poses_and_their_eV_above_it_on_the_structures_mesh": [["Zr to 4 Al and 1 Zr; Br to 1 Al (×4)", 0.0], ["Zr to 5 Al; Br to 1 Al (×4)", 0.35]], "structure_Å": "Zr1 0.00 0.00 1.65; Br2 -2.57 0.01 2.37; Br3 -0.06 2.57 2.37; Br4 0.04 -2.56 2.50; Br5 2.56 0.00 2.50; Zr(s) 0.14 -0.13 -1.40; Al(s) 2.64 -0.62 0.02; Al(s) 0.67 -2.62 0.02; Al(s) -2.52 0.39 -0.21; Al(s) -0.43 2.51 -0.21"}, "run_times": ["a search for a fragment's poses with the learned potential PET-MAD (89 atoms): 825 s on 16 vCPUs (Intel Xeon).", "relaxations with a learned potential, and not DFT (89 atoms): 17 s on one shared H100.", "rev-vdW-DF2 relaxation of a slab, 3 runs (84 to 89 atoms): 34 to 179 s each on 16 vCPUs (AMD EPYC, Intel Xeon).", "rev-vdW-DF2 single point on a slab, with a search for lower electronic states, 3 runs (84 to 89 atoms): 63 to 272 s each on 16 vCPUs (AMD EPYC, Intel Xeon).", "r²SCAN+rVV10 single point on a slab, with a search for lower electronic states, 2 runs (84 to 89 atoms): 99 to 132 s each on 16 vCPUs (AMD EPYC).", "optB88-vdW single point on a slab, with a search for lower electronic states, 2 runs (84 to 89 atoms): 56 to 62 s each on 16 vCPUs (AMD EPYC, Intel Xeon).", "RPBE single point on a slab, with a search for lower electronic states, 2 runs (84 to 89 atoms): 31 to 86 s each on 16 vCPUs (AMD EPYC, Intel Xeon).", "rev-vdW-DF2 force constants of an adsorbate by finite differences in the DFT code (89 atoms): 293 s on 16 vCPUs (AMD EPYC)."]}